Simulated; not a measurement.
{"formula": "In3AlAs4", "space_group": "P-43m", "property": "a dopant's or impurity's charge states, levels and formation energy", "of": {"defect": "Hf on Al's site"}, "series": ["Guests on Al's site in In3AlAs4 (P-43m)", "Hf on Al's site in different crystals"], "results": {"r²SCAN+rVV10": {"method": {"name": "r²SCAN+rVV10 supercell at one k-point, searched from several starting structures in PBEsol, corrected for its size, and set against HSE06's band edges, with the energies of the states that are stable or nearly so from a larger supercell of 96 atoms at four k-points", "program": "VASP 6.6.1 for the supercells and the alignment of the band edges, and our DFT code for the host's permittivities, gap in HSE06 and competing phases, with our own scripts for the search, the relaxations and the size correction", "known_error": "As it's run here, against 33 measured levels of 4d and 5d metals on a site (21 in Si or Ge), this method was 0.18 eV off on average, or 14% of the gap (35% at worst), and mostly too high, where guessing mid-gap is 26% off. Any that it didn't find in the gap (5) count as at its edge. That passed our mark. As it's run here, 16 levels of single donors were 0.12 eV from measured ones on average, or 39% of their mean depth. It gave no value for 4 more, which may be the harder ones. The tests of the method as it's run here weren't blind: the calculation, and our rules for which values count, were refined after results on those cases had been seen, though nothing was fitted to them. With earlier builds and no larger supercell, a blind test missed our pass mark on 20 donors, whose depths were 0.15 eV from measured ones on average (75% of the mean depth). Formation energies were checked only for 8 interstitial 3d metals in Si, and were 0.43 eV (16%) from measured ones on average, and mostly too low.", "formation_energies": "They are VASP's, all raised by 0.01 eV, which is our DFT code's difference from it on single points at a charge of +1, each with its own elements. That is because VASP's PAW files here are lighter."}, "values": {"host_band_gap_in_HSE06_eV": 1.04, "stable_charges": [1, 0], "transition_levels": [{"charges": "+1/0", "rests_on": "a hydrogen-like model with r²SCAN's band mass", "above_valence_band_eV": 1.03, "below_conduction_band_eV": 0.0, "kind": "shallow donor"}], "formation_energy_with_fermi_level_at_valence_band_top_eV": {"+1": 0.74, "0": 1.77}, "formation_energy_with_fermi_level_in_mid_gap_eV": 1.26, "growth_for_these_energies": {"favours_the_defect": "most", "chemical_potentials_from_elements_at_0_K_eV": {"Hf": -1.63, "Al": -0.49}, "in_equilibrium_with": ["the phases into which the crystal would decompose, in its place", "solid AlAs from the Materials Project", "solid HfAs from the Materials Project"]}}, "bader_charges": {"method": "Bader's partition of r²SCAN+rVV10's density in our DFT code, on VASP's structures and spins, in units of e. They are usually much smaller than formal charges.", "by_the_cell's_charge": {"+1": {"guest": 1.85, "atom_that_it_replaces": 2.08, "nearest_neighbours": [{"element": "As", "count": 4, "mean_charge": -1.05, "in_the_perfect_crystal": -1.15}]}}}, "second_code": {"method": "Our DFT code repeated the stable states in r²SCAN+rVV10 as single points on VASP's structures and spins, with its own PAW files and its own energies of the elements. It then searched each for a lower electronic state, with the spin free and the atoms held. The structures, the band edges, any change in a larger supercell and any hydrogen-like estimate are taken from the first calculation, so those aren't checked.", "formation_energy_from_the_elements_in_mid_gap": {"VASP_eV": 0.11, "dft_eV": 0.12, "difference_as_percent": 9.7}, "search_by_charge": {"+1": "It found no state more than 0.05 eV lower."}}}, "HSE06": {"method": {"name": "HSE06 supercell at one k-point, with the atoms relaxed from where r²SCAN+rVV10 left them after a search in PBEsol, and corrected for its size, with r²SCAN+rVV10's changes of energy in a larger supercell of 96 atoms at four k-points", "program": "Our DFT code, after the semilocal runs in VASP 6.6.1, with our own scripts for the search, the relaxations and the size correction", "known_error": "As it's run here, against 33 measured levels of 4d and 5d metals on a site (21 in Si or Ge), this method was 0.12 eV off on average, or 10% of the gap (32% at worst), and mostly too high, where guessing mid-gap is 26% off. Any that it didn't find in the gap (6) count as at its edge. That passed our mark. As it's run here, 19 levels of single donors were 0.10 eV from measured ones on average, or 32% of their mean depth. It gave no value for 1 more, which may be the harder ones. The tests of the method as it's run here weren't blind: the calculation, and our rules for which values count, were refined after results on those cases had been seen, though nothing was fitted to them. With an earlier build of VASP, no larger supercell and the atoms held, a blind test missed our pass mark on 20 donors, whose depths were 0.13 eV from measured ones on average (59% of the mean depth)."}, "values": {"host_band_gap_eV": 1.04, "stable_charges": [1, 0], "transition_levels": [{"charges": "+1/0", "rests_on": "a hydrogen-like model with r²SCAN's band mass", "above_valence_band_eV": 1.04, "below_conduction_band_eV": 0.0, "kind": "shallow donor"}]}}, "DD-RSH-CAM": {"method": {"name": "DD-RSH-CAM supercell at one k-point, with the atoms relaxed from where r²SCAN+rVV10 left them after a search in PBEsol, and corrected for its size, with r²SCAN+rVV10's changes of energy in a larger supercell of 96 atoms at four k-points", "program": "Our DFT code, after the semilocal runs in VASP 6.6.1, with our own scripts for the search, the relaxations and the size correction", "known_error": "As it's run here, against 31 measured levels of 4d and 5d metals on a site (21 in Si or Ge), this method was 0.17 eV off on average, or 13% of the gap (32% at worst), and mostly too high, where guessing mid-gap is 25% off. Any that it didn't find in the gap (6) count as at its edge. That passed our mark. It gave no value for 2 more. As it's run here, 20 levels of single donors were 0.15 eV from measured ones on average, or 50% of their mean depth, and mostly too deep. The tests of the method as it's run here weren't blind: the calculation, and our rules for which values count, were refined after results on those cases had been seen, though nothing was fitted to them. With an earlier build of VASP, no larger supercell and the atoms held, a blind test missed our pass mark on 17 donors, whose depths were 0.19 eV from measured ones on average (79% of the mean depth)."}, "values": {"host_band_gap_eV": 1.15, "stable_charges": [1, 0], "transition_levels": [{"charges": "+1/0", "rests_on": "a hydrogen-like model with r²SCAN's band mass", "above_valence_band_eV": 1.15, "below_conduction_band_eV": 0.0, "kind": "shallow donor"}]}}}, "agreement": "The functionals r²SCAN+rVV10, HSE06 and DD-RSH-CAM agree that this defect can turn positive (a donor level), and that it is stable at a charge of +1 and 0. A level counts here however deep it is, and needn't dope the crystal. The one level that can be compared is (+1/0): r²SCAN+rVV10, HSE06 and DD-RSH-CAM make it shallow by the same hydrogen-like model, and differ by 1% of the gap. These results aren't independent: the hybrids start from r²SCAN+rVV10's structures and spins, or from each other's, and try no other charge, and r²SCAN+rVV10 takes HSE06's band edges.", "formation_energy_from_the_elements_in_mid_gap": {"about": "The guest comes from its element at 0 K, and any atom that it replaces returns to its own, so no compound limits their chemical potentials. The Fermi level is in the middle of HSE06's gap, and each method has its own lowest charge there. The elements have r²SCAN's structures and magnetic orders in each method, but for weak moments and moves worth under 0.05 eV, and any change that r²SCAN found in a larger supercell is added in each. Unless it's noted otherwise, the r²SCAN and rev-vdW-DF2 values are VASP's, shifted by our DFT code's difference from it on single points in r²SCAN. The HSE06 value comes from the same code and supercells as its levels, with no dispersion forces. The rev-vdW-DF2 value comes from single points in VASP on r²SCAN's structures and spins, at each charge within 0.5 eV of the lowest in r²SCAN. HSE06's and rev-vdW-DF2's formation energies haven't been checked against measurements. HSE06's value rests on elemental Hf, and a hybrid is poorly suited to a metal with partly filled d bands.", "r²SCAN+rVV10": {"program": "VASP, shifted towards our DFT code", "charge": 1, "energy_eV": 0.12}, "HSE06": {"program": "our DFT code", "charge": 1, "energy_eV": 0.2, "by_charge_with_fermi_level_at_valence_band_top_eV": {"+1": -0.32}}, "rev-vdW-DF2": {"program": "VASP, shifted towards our DFT code", "charge": 1, "energy_eV": 0.42}, "agreement": {"on_the_sign": "they agree", "spread_eV": 0.3, "spread_as_percent_of_the_mean_size": 122}}, "explaining_quantities": {"about": "These are for the first supercell, and the charges that came out stable, except those whose energy is only an estimate. Each functional relaxes from the last one's structure, and stops once it's predicted to gain under 8 meV more (16 in r²SCAN, after its first step), so distances may be a few hundredths of an Å off its own minimum, or still the last one's. One k-point can split bonds that should be equal, by as much as 6% for a soft centre in a narrow gap, and so a splitting of that size doesn't show a real distortion. A guest's move off its site may be false too. Orbitals are Kohn–Sham ones at the supercell's one k-point, which misses the band edges, and count from that functional's own valence-band top with no correction for the cell's charge, so they aren't transition levels. The nearest atoms needn't all be bonded.", "host_band_edges_on_r²SCAN+rVV10's_structure_with_the_mean_potentials_aligned": {"r²SCAN+rVV10": {"valence_band_top_eV": 0.0, "conduction_band_bottom_eV": 0.74}, "HSE06": {"valence_band_top_eV": -0.17, "conduction_band_bottom_eV": 0.87}}, "host_static_permittivity_in_r²SCAN_principal_values": [13.6, 13.6, 13.6], "r²SCAN+rVV10": {"moments_and_shares": "within VASP's atomic spheres", "nearest_atoms_of_the_replaced_atom_Å": {"As": [2.48, 2.48, 2.48, 2.48]}, "by_charge": {"+1": {"no_atom_moved_in_this_functional": true, "nearest_atoms_Å": {"As": [2.57, 2.58, 2.58, 2.58]}, "guest_off_its_site_Å": 0.01, "largest_move_of_a_host_atom_Å": 0.11, "the_cell's_moment_μB": 0, "highest_filled_orbital": {"eV": -0.56, "percent_on_the_guest": 2}, "lowest_empty_orbital": {"eV": 1.47, "percent_on_the_guest": 60}}}}, "HSE06": {"moments_and_shares": "Hirshfeld's and Voronoi's, in our DFT code", "nearest_atoms_of_the_replaced_atom_Å": {"As": [2.48, 2.48, 2.48, 2.48]}, "by_charge": {"+1": {"nearest_atoms_Å": {"As": [2.6, 2.6, 2.61, 2.61]}, "guest_off_its_site_Å": 0.01, "largest_move_of_a_host_atom_Å": 0.14, "the_cell's_moment_μB": 0, "highest_filled_orbital": {"eV": -0.6, "percent_on_the_guest": 1}, "lowest_empty_orbital": {"eV": 1.88, "percent_on_the_guest": 44}}}}, "DD-RSH-CAM": {"moments_and_shares": "Hirshfeld's and Voronoi's, in our DFT code", "nearest_atoms_of_the_replaced_atom_Å": {"As": [2.48, 2.48, 2.48, 2.48]}, "by_charge": {"+1": {"nearest_atoms_Å": {"As": [2.6, 2.6, 2.61, 2.61]}, "guest_off_its_site_Å": 0.01, "largest_move_of_a_host_atom_Å": 0.14, "the_cell's_moment_μB": 0, "highest_filled_orbital": {"eV": -0.6, "percent_on_the_guest": 1}, "lowest_empty_orbital": {"eV": 1.92, "percent_on_the_guest": 43}}}}}, "structure": {"host": {"relaxed_in": "r²SCAN+rVV10", "relaxed_by": "our DFT code", "cell": {"a": 5.973}, "sites": [["In", "3c", 0, 0.5, 0.5], ["Al", "1a", 0, 0, 0], ["As", "4e", 0.2392, 0.2392, 0.2392]], "starting_structure": "an ordered model of a disordered alloy, made by putting other elements into a structure from the Materials Project or the Crystallography Open Database and relaxing it with the learned potential PET-OMat"}, "defect_in_r²SCAN+rVV10": {"supercell_vectors_Å": [[-5.973, -5.973, 5.973], [-5.973, 5.973, 5.973], [-5.973, 0.0, -11.945]], "the_16_nearest_atoms_from_the_guest_by_charge_Å": {"+1": [["As", 1.48, -1.5, -1.49], ["As", -1.48, -1.5, 1.48], ["As", 1.49, 1.48, 1.49], ["As", -1.49, 1.48, -1.5], ["In", -3.02, 0.0, 3.01], ["In", -3.03, 3.0, 0.0], ["In", 3.03, 3.01, -0.02], ["In", -0.01, 3.02, 3.02], ["In", 0.03, -3.03, 3.01], ["In", 3.03, -0.03, 3.02], ["In", 3.02, -3.03, 0.01], ["In", 0.01, 3.02, -3.04], ["In", 3.03, 0.0, -3.03], ["In", -0.03, -3.03, -3.03], ["In", -3.02, -3.04, -0.03], ["In", -3.03, -0.03, -3.03]]}}}, "notes": {"on all the methods": ["Charges from +1 to −3 were calculated, in a supercell of 48 atoms whose images lie 10.3 Å apart. There, at one mean-value k-point, away from Γ, VASP relaxed 30 defect structures with PBEsol, and then, with r²SCAN+rVV10, the best at each charge that the defect held. A relaxation stops, often at its first step in the second functional, once it is predicted to gain under 4 meV more in the first or 8 meV in the second (16 after its first step), and that gain is counted. One that runs out of steps may have up to 50 meV left. The size correction (after Kumagai and Oba) uses a static permittivity of 13.6. Of the structures in PBEsol, 8 began from random distortions, at charges of +1 and 0. Where PBEsol left other forms near the best there, the lowest few were relaxed in r²SCAN+rVV10 too. Last, one in PBEsol began from the best structure of a nearby charge. That stage found no clearly lower state that is counted.", "Only the nearest neighbours are listed, so longer bonds may be left out.", "Every value leaves out spin–orbit coupling, which in r²SCAN+rVV10 narrows the host's gap by 0.10 eV (14%). It is strong in the 5d shell of Hf, so any level or spin that involves that shell is less sure.", "The host was relaxed with its symmetry kept. On a coarser k-mesh that both codes took, VASP's gap with the supercell's PAW files differs from our DFT code's in HSE06 by −0.013 eV (−1.3%), and in DD-RSH-CAM by −0.074 eV (−6.4%). The conduction-band bottom is set by our DFT code's gap, so depths below it from VASP's cells would change by as much against VASP's own.", "DD-RSH-CAM's share of exact exchange comes from the electronic permittivity in r²SCAN, and wasn't made self-consistent. Fitted to the screening in the random-phase approximation on r²SCAN's bands, its inverse range is 1.17 Å⁻¹.", "The search can still miss a lower structure. In 91 settled defects of a random sample, twelve further random starting structures at each charge that they held lowered the least energy at some Fermi level by over 0.1 eV in 11, in r²SCAN's first supercell. The median of those falls was 0.4 eV (17% of the gap), and the largest 1.9 eV. Counting unstable charges too, 27 of 424 states fell by over 0.1 eV. This record's values include no such further random structures.", "To scale any error here, 0.1 eV is 9.6% of this crystal's gap in HSE06. The tests and other runs of ours that the methods' notes cite mostly used earlier builds of the programs."], "on r²SCAN+rVV10": ["Aligned by the mean electrostatic potential, HSE06's valence-band top lies 0.17 eV below r²SCAN+rVV10's, and its conduction-band bottom 0.13 eV above r²SCAN+rVV10's, whose gap is 0.74 eV with the supercell's settings. Unless it is said below, a deep level stays put while those edges move, so its depth changes by that edge's shift.", "With r²SCAN+rVV10, VASP also relaxed the states that are stable or nearly so in a larger supercell, of 96 atoms whose images lie 14.6 Å apart, and corrected them likewise. That changed their energies by −0.10 eV at +1. In that cell they and the perfect crystal were last relaxed with four k-points in place of one, which by itself changed their energies by up to 0.05 eV. The results include those changes, while the structures are the first cell's. Any other charge takes the change of the nearest one that was repeated. Counting from the valence-band top, the first cell alone gave (+1/0) shallow, under 0.01 eV from the conduction-band bottom by a hydrogen-like model.", "The level (+1/0) is shallow: no deeper state of its electron was found by a search that began in PBEsol, and a hydrogen-like model with a calculated band mass of 0.076 free-electron masses binds it by under 0.01 eV.", "At a charge of +1, it has 4 As at 2.58 Å, where Al had 4 As at 2.47 Å.", "These energies put the crystal 8 meV per atom above its competing phases of other formulas, which is within the functional's error, so it is taken as level with them, which narrows the chemical potentials' range or fixes them.", "Where Hf has a partly filled d or f shell, its levels are less sure, since r²SCAN misplaces such a shell.", "With the Fermi level at the valence-band top, the formation energy is 4.19 eV at a charge of −1, 6.33 eV at −2 and 8.83 eV at −3. By these runs those charges are never stable, and in a larger cell the defect may not keep them.", "The chemical potentials rest on energies at 0 K in r²SCAN+rVV10, by our DFT code, of the elements, the host and any competing phases, each relaxed within its symmetry and searched for lower magnetic states in small cells. Those phases were picked from lists of known and predicted crystals by earlier calculations and learned potentials' estimates, so one may have been missed. Unmeasured cells that seem to be only the host with a little of the guest weren't counted.", "The formation energy depends only on the difference between the two chemical potentials, and other pairs may give the same."], "on HSE06": ["Our DFT code then relaxed the perfect cell and five of the defect's structures in HSE06, on the same lattice but without dispersion forces. The perfect cell's atoms hardly moved. The valence-band top and the gap of 1.04 eV are HSE06's by our DFT code for the crystal's own cell, whose atoms were relaxed likewise, but on a k-mesh and with its symmetry kept. That hardly changed the gap.", "At each structure's end our DFT code searched for a lower electronic state, with the net spin free. The atoms were held in that search, so it can miss a state that is lower only once they have moved. For the states that count it found none more than 0.03 eV lower.", "With r²SCAN+rVV10, VASP also relaxed the states that are stable or nearly so in a larger supercell, of 96 atoms whose images lie 14.6 Å apart, and corrected them likewise. That changed their energies by −0.10 eV at +1. In that cell they and the perfect crystal were last relaxed with four k-points in place of one, which by itself changed their energies by up to 0.05 eV. HSE06 wasn't run in that cell, and its energies at those charges are given the same changes. Any other charge takes the change of the nearest one that was repeated.", "As the Fermi level rises through the gap, the defect's charge goes from +1 to 0. (+1/0) is shallow: no deeper state of its electron was found, and a hydrogen-like model with a calculated band mass of 0.076 free-electron masses binds it by under 0.01 eV. No negative state was found to be stable in the gap.", "Counting from the valence-band top, the study from r²SCAN+rVV10's energies, in the same gap, has (+1/0) shallow, under 0.01 eV from the conduction-band bottom by a hydrogen-like model.", "At a charge of +1, it has 4 As at 2.60 Å, where Al had 4 As at 2.47 Å.", "The defect's own relaxation in HSE06 gained 0.01 eV at +1, 0.03 eV at 0, 0.01 eV at −1, 0.02 eV at −2 and 0.02 eV at −3.", "Where Hf has a partly filled d or f shell, its levels are less sure, since its starting structures and spins come from semilocal functionals, and a hybrid too can misplace such a shell.", "A shallow level's depth isn't the hybrid's own, since the model takes the mass and permittivity that the study in r²SCAN used."], "on DD-RSH-CAM": ["Our DFT code then relaxed the perfect cell and five of the defect's structures in DD-RSH-CAM, on the same lattice but without dispersion forces. The perfect cell's atoms hardly moved. The valence-band top and the gap of 1.15 eV are DD-RSH-CAM's by our DFT code for the crystal's own cell, whose atoms were relaxed likewise, but on a k-mesh and with its symmetry kept. That hardly changed the gap. DD-RSH-CAM's share of exact exchange falls from 100% at short range to 9% at long range, which is the inverse of the crystal's electronic permittivity, and is half way between at 0.4 Å.", "At each structure's end our DFT code searched for a lower electronic state, with the net spin free. The atoms were held in that search, so it can miss a state that is lower only once they have moved. For the states that count it found none more than 0.03 eV lower.", "With r²SCAN+rVV10, VASP also relaxed the states that are stable or nearly so in a larger supercell, of 96 atoms whose images lie 14.6 Å apart, and corrected them likewise. That changed their energies by −0.10 eV at +1. In that cell they and the perfect crystal were last relaxed with four k-points in place of one, which by itself changed their energies by up to 0.05 eV. DD-RSH-CAM wasn't run in that cell, and its energies at those charges are given the same changes. Any other charge takes the change of the nearest one that was repeated.", "As the Fermi level rises through the gap, the defect's charge goes from +1 to 0. (+1/0) is shallow: no deeper state of its electron was found, and a hydrogen-like model with a calculated band mass of 0.076 free-electron masses binds it by under 0.01 eV. No negative state was found to be stable in the gap.", "Counting from the valence-band top, the study from r²SCAN+rVV10's energies, in HSE06's gap of 1.0 eV, has (+1/0) shallow, under 0.01 eV from the conduction-band bottom by a hydrogen-like model.", "At a charge of +1, it has 4 As at 2.60 Å, where Al had 4 As at 2.47 Å.", "The defect's own relaxation in DD-RSH-CAM gained 0.01 eV at +1, 0.02 eV at 0, 0.01 eV at −1, 0.01 eV at −2 and 0.01 eV at −3.", "Where Hf has a partly filled d or f shell, its levels are less sure, since its starting structures and spins come from semilocal functionals, and a hybrid too can misplace such a shell.", "A shallow level's depth isn't the hybrid's own, since the model takes the mass and permittivity that the study in r²SCAN used."]}, "run_times": ["HSE06 single point, with a search for lower states, in our DFT code (48 atoms): 138 s on 8 vCPUs (AMD EPYC).", "HSE06 relaxation, with a search for lower states, in our DFT code, 6 runs (48 atoms): 60 to 1,344 s each on 8 vCPUs (AMD EPYC, Intel Xeon).", "HSE06 band edges of the host in our DFT code (8 atoms): 7 s on 16 vCPUs (AMD EPYC).", "HSE06 relaxation of the host's own cell in our DFT code (8 atoms): 22 s on 8 vCPUs (Intel Xeon).", "HSE06 band edges of the host in our DFT code (8 atoms): 18 s on 8 vCPUs (AMD EPYC).", "DD-RSH-CAM single point, with a search for lower states, in our DFT code (48 atoms): 179 s on 8 vCPUs (AMD EPYC).", "DD-RSH-CAM relaxation, with a search for lower states, in our DFT code, 6 runs (48 atoms): 82 to 1,311 s each on 8 vCPUs (AMD EPYC, Intel Xeon).", "DD-RSH-CAM band edges of the host in our DFT code (8 atoms): 8 s on 16 vCPUs (AMD EPYC).", "DD-RSH-CAM relaxation of the host's own cell in our DFT code (8 atoms): 57 s on 8 vCPUs (Intel Xeon).", "DD-RSH-CAM band edges of the host in our DFT code (8 atoms): 63 s on 8 vCPUs (Intel Xeon).", "HSE06 single point of a reference in our DFT code, 2 runs (1 to 2 atoms): 11 to 21 s each on 8 vCPUs (AMD EPYC).", "r²SCAN+rVV10 single point, with a search for lower states, in our DFT code, 2 runs (48 atoms): 31 to 54 s each on 8 vCPUs (AMD EPYC, Intel Xeon).", "r²SCAN+rVV10 single point of a reference in our DFT code, 2 runs (1 to 2 atoms): 4 to 6 s each on 8 vCPUs (AMD EPYC)."]}